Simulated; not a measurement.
{"formula": "AgMnIn2Te4", "space_group": "Fmm2", "property": "band gap", "method": {"name": "HSE06, without phonons or spin–orbit coupling", "program": "dft", "known_error": "In our tests HSE06 left no gap in two magnets that are measured to have one of about 1 eV or more."}, "notes": ["The calculation keeps the crystal's symmetry, so it could miss a gap that needs orbitals or charges to order, or atoms to pair.", "The remaining notes are on the crystal's structure and ground state.", "r²SCAN+rVV10 can give a metal moments that are too large, or that the real one lacks, and can choose the wrong order."], "values": {"band_gap_eV": 0.0}, "structure": {"cell": {"a": 8.986, "b": 10.035, "c": 11.894}, "sites": [["Ag", "4a", 0, 0, 0], ["Mn", "4a", 0, 0, 0.4969], ["In", "8b", 0.25, 0.25, 0.2507], ["Te", "8c", 0, 0.2443, 0.6002], ["Te", "8d", 0.246, 0, 0.3645]], "relaxed_in": "r²SCAN+rVV10", "starting_structure": "a calculated one from the Alexandria database"}, "ground_state": {"method": "r²SCAN+rVV10", "program": "dft", "energy_above_hull_meV_per_atom": 91, "band_gap_eV": 0.0, "band_gap_with_spin_orbit_eV": 0.0, "magnetic_order": "ferromagnetic"}, "notes_on_the_results": {"notes": ["Neither spin has a gap at the Fermi level in HSE06.", "The remaining notes are on the crystal's structure and ground state.", "The crystal's relaxation began in space group I-42m with 8 atoms in the primitive cell, and didn't keep that symmetry."]}, "run_times": {"this_property": ["HSE06 single point with band energies (8 atoms, 4×4×4 k-mesh, bands at 4 k-points, spin-polarised): 6.0 min on 16 vCPUs (AMD EPYC).", "HSE06 single point with band energies (8 atoms, 4×4×4 k-mesh, bands at 4 k-points, spin-polarised): 2.7 min on 32 vCPUs (AMD EPYC).", "PBEsol+U single point, 2 runs (8 atoms, 16 k-points, spin-polarised): 12 to 13 s each on 4 vCPUs (AMD EPYC).", "PBEsol+U search for the lowest filling of the orbitals (8 atoms, 16 k-points, spin-polarised, light settings): 11 s on 4 vCPUs (AMD EPYC).", "Together these used 3.1 vCPU-hours."]}}